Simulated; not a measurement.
{"formula": "La2Rh3Al5", "space_group": "Ibam", "property": "relaxed structure and formation energy", "method": {"name": "r²SCAN", "program": "dft", "known_error": "On alloys and other crystals with few anions or none in our tests, it missed measured formation enthalpies by 0.05 eV per atom and volumes by 1.5% on average. Its competing phases and elements may have used any of our builds. Put on one zero, their energies agreed within 0.13 meV per atom in nine of ten, but about one magnetic run in fifty ended in another state."}, "notes": ["A learned potential took the relaxation's first steps, and DFT finished it. No distortion of lower symmetry was looked for, except any that an order of spins or orbitals brings, so the crystal may be unstable against one.", "The hull is built from a list of measured and predicted phases of these elements, in the same method. Most of those were relaxed by a learned potential and then loosely by DFT, which in a few left the potential's cell as it was.", "In our tests the cohesive energies of 22 transition metals missed by 0.4 eV per atom on average, and a compound carries its elements' errors in proportion.", "The states at the Fermi level are averaged over about 0.1 eV.", "A label such as Rh1 counts that element's sites, in the structure's order.", "The formation energy is relative to double hcp La, fcc Rh and fcc Al.", "Our list of phases has no other structure of this formula, so none was compared."], "values": {"formation_energy_eV_per_atom": -0.844, "energy_above_hull_meV_per_atom": 59, "cohesive_energy_eV_per_atom": 5.06, "band_gap_eV": 0.0, "states_at_fermi_level_per_eV_per_atom": 0.54, "unenhanced_sommerfeld_coefficient_mJ_per_K2_per_mol_of_atoms": 1.28, "density_g_per_cm3": 6.26, "volume_Å3_per_atom": 19.14, "magnetic_order": "none", "dimensions_of_bonding": 3, "is_polar": false, "nearest_neighbours_Å": {"Rh–Al": 2.49, "La–Al": 3.15}, "neighbours": {"La": "10 Al at 3.15 to 3.52 Å and 4 Rh (2 at 3.16 and 2 at 3.32 Å)", "Rh1": "6 Al (4 at 2.49 and 2 at 2.66 Å) and 2 Rh at 2.89 Å", "Rh2": "5 Al (2 at 2.55, 1 at 2.57 and 2 at 2.59 Å) and 4 La (2 at 3.16 and 2 at 3.32 Å)", "Al1": "4 Rh at 2.55 Å, 2 Al at 2.89 Å and 4 La at 3.27 Å", "Al2": "3 Rh (2 at 2.59 and 1 at 2.66 Å), 4 Al (2 at 2.72 and 2 at 2.89 Å) and 4 La at 3.33 Å", "Al3": "3 Rh (2 at 2.49 and 1 at 2.57 Å), 2 Al at 2.72 Å and 4 La (1 at 3.15, 2 at 3.19 and 1 at 3.52 Å)"}, "lowest_mixture_of_other_formulas": [{"formula": "LaRhAl2", "space_group": "Cmcm", "share_of_atoms": 0.8, "formation_energy_eV_per_atom": -0.837, "structure_is_by_analogy": true}, {"formula": "RhAl", "space_group": "Pm-3m", "share_of_atoms": 0.2, "formation_energy_eV_per_atom": -1.167, "structure_is_from": "the Materials Project"}], "energy_above_that_mixture_meV_per_atom": 59}, "structure": {"cell": {"a": 10.36, "b": 12.795, "c": 5.774}, "sites": [["La", "8j", 0.2225, 0.3585, 0], ["Rh", "4a", 0, 0, 0.25], ["Rh", "8j", 0.0977, 0.6437, 0], ["Al", "4b", 0.5, 0, 0.25], ["Al", "8g", 0, 0.2082, 0.25], ["Al", "8j", 0.1642, 0.0872, 0]], "relaxed_in": "r²SCAN", "before_relaxation": {"source": "a calculated one from the Alexandria database", "space_group": "Ibam", "cell": {"a": 10.349, "b": 12.851, "c": 5.803}, "sites": [["La", "8j", 0.2222, 0.358, 0], ["Rh", "4a", 0, 0, 0.25], ["Rh", "8j", 0.0967, 0.6449, 0], ["Al", "4b", 0.5, 0, 0.25], ["Al", "8g", 0, 0.2067, 0.25], ["Al", "8j", 0.1668, 0.0867, 0]]}}, "notes_on_the_results": {"notes": ["The relaxed crystal is itself among the listed phases, one from Alexandria.", "No lower state came from starting with parallel or opposed spins."]}, "run_times": {"relaxation_and_ground_state": ["The learned potential PET-MAD, first guess at the structure, which DFT may not use (20 atoms): 13 s on 4 vCPUs (AMD EPYC).", "r²SCAN single point, 2 runs (20 atoms): 13 s (96 k-points, light settings) and 21 s (32 k-points, spin-polarised) on 4 vCPUs (AMD EPYC).", "r²SCAN single point, 9 runs: from 11 s (20 atoms, 96 k-points, spin-polarised, light settings) to 38 s (40 atoms, 48 k-points, spin-polarised, light settings) on 16 vCPUs (AMD EPYC), summing to 2.6 min.", "r²SCAN relaxation (20 atoms, 135 k-points, 6 steps): 17 s on 16 vCPUs (AMD EPYC).", "r²SCAN single point with band energies (20 atoms, 135 k-points, bands at 116 k-points): 22 s on 16 vCPUs (AMD EPYC).", "Together these used 56 vCPU-minutes."]}}